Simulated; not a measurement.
{"formula": "Li3Sc3GeS8", "space_group": "R-3m", "property": "band gap", "method": {"name": "HSE06, without phonons or spin–orbit coupling, but for the values that name the coupling", "program": "dft", "known_error": "In our tests on 150 semiconductors to which it gave 1 to 4 eV, HSE06 missed the measured gap by 0.3 eV on average, and was up to about 1 eV too narrow in ionic ones."}, "values": {"band_gap_eV": 1.0, "gap_type": "direct", "valence_top_at": "Γ", "conduction_bottom_at": "Γ", "least_direct_gap_eV": 1.0, "band_gap_with_spin_orbit_eV": 0.97}, "structure": {"cell": {"a": 7.313, "c": 18.266}, "sites": [["Li", "9d", 0.5, 0, 0.5], ["Sc", "9e", 0.5, 0, 0], ["Ge", "3a", 0, 0, 0], ["S", "6c", 0, 0, 0.254], ["S", "18h", 0.157, 0.843, 0.077]], "relaxed_in": "r²SCAN", "starting_structure": "a calculated one from the Alexandria database"}, "ground_state": {"method": "r²SCAN", "program": "dft", "energy_above_hull_meV_per_atom": 56, "band_gap_eV": 0.43, "magnetic_order": "none"}, "notes_on_the_results": {"notes": ["The gap with spin–orbit coupling is HSE06's, less the 0.03 eV that the coupling takes from the gap in r²SCAN on this structure."]}, "run_times": {"this_property": ["HSE06 single point with band energies (15 atoms, 4×4×4 k-mesh, bands at 1 k-point): 37 s on 16 vCPUs (Intel Xeon).", "r²SCAN+SOC single point with band energies (15 atoms, 4×4×4 k-mesh, with a search for the band edges over many further k-points): 13 s on 16 vCPUs (Intel Xeon).", "Together these used 13 vCPU-minutes.", "Of these, the runs added for a study of the band edges with spin–orbit coupling (methods run: r²SCAN+SOC) used 3.5 vCPU-minutes.", "A calculation may also rest on runs that weren't added for it."]}}